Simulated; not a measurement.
{"formula": "In4Te3", "space_group": "Pnnm", "property": "band gap", "method": {"name": "HSE06, without phonons or spin–orbit coupling, but for the values that name the coupling", "program": "dft"}, "notes": ["The change that spin–orbit coupling makes to the gap is from HSE06 made self-consistent with it."], "caution": "The crystal's structure or ground state is in some doubt; see the notes after the results.", "values": {"band_gap_eV": 0.48, "gap_type": "direct", "valence_top_at": "Γ", "conduction_bottom_at": "Γ", "least_direct_gap_eV": 0.48, "band_gap_with_spin_orbit_eV": 0.44, "least_direct_gap_with_spin_orbit_eV": 0.44}, "measured": ["Measured: band gap 0.46 eV.", "Measured: band gap 0.48 eV.", "Measured: band gap 0.48 eV (In4Se3 type, orthorhombic, direct)."], "structure": {"cell": {"a": 12.838, "b": 15.713, "c": 4.454}, "sites": [["In", "4g", 0.0257, 0.1852, 0], ["In", "4g", 0.1063, 0.4292, 0], ["In", "4g", 0.1456, 0.0375, 0], ["In", "4g", 0.1554, 0.7145, 0], ["Te", "4g", 0.3525, 0.4241, 0], ["Te", "4g", 0.3598, 0.0961, 0], ["Te", "4g", 0.3628, 0.7758, 0]], "relaxed_in": "r²SCAN+rVV10", "starting_structure": "a measured one from the Crystallography Open Database"}, "ground_state": {"method": "r²SCAN+rVV10", "program": "dft", "energy_above_hull_meV_per_atom": 0, "band_gap_eV": 0.33, "band_gap_with_spin_orbit_eV": 0.31, "magnetic_order": "none"}, "notes_on_the_results": {"notes": ["The coupling changes the ground state's gap, and its direct gaps on average, by so little that the bands are taken not to be inverted by it.", "The remaining notes are on the crystal's structure and ground state.", "The ground state's band edges weren't searched for again with spin–orbit coupling, so its gap with that may be too wide."], "on_the_method": {"known_error": "In our tests on 27 semiconductors to which it gave under 1 eV, HSE06 missed the measured gap by 0.2 eV on average."}}, "run_times": {"this_property": ["HSE06 single point (28 atoms, 10 k-points): 56 s on 32 vCPUs (AMD EPYC).", "HSE06 single point with band energies (28 atoms, 12 k-points, bands at 1 k-point): 57 s on 32 vCPUs (Intel Xeon).", "HSE06+SOC single point (28 atoms, 12 k-points): 5.2 min on 32 vCPUs (Intel Xeon).", "Together these used 3.8 vCPU-hours."]}}